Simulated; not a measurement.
{"formula": "GeSi3", "space_group": "P-4m2", "property": "a dopant's or impurity's charge states, levels and formation energy", "of": {"defect": "W on Ge's site"}, "series": ["Guests on Ge's site in GeSi3 (P-4m2)", "W on Ge's site in different crystals"], "results": {"r²SCAN": {"method": {"name": "r²SCAN supercell at one k-point, searched from several starting structures in PBEsol, corrected for its size, and set against HSE06's band edges, with the energies of the states that are stable or nearly so from a larger supercell of 96 atoms at four k-points", "program": "VASP 6.6.1 for the supercells and the alignment of the band edges, and our DFT code for the host's permittivities, gap in HSE06 and competing phases, with our own scripts for the search, the relaxations and the size correction", "known_error": "As it's run here, against 33 measured levels of 4d and 5d metals on a site (21 in Si or Ge), this method was 0.18 eV off on average, or 14% of the gap (35% at worst), and mostly too high, where guessing mid-gap is 26% off. Any that it didn't find in the gap (5) count as at its edge. That passed our mark. For impurities of all sorts it missed our pass mark in Ge, since it lacked over a fifth of the levels and it often mistook the change from one guest to another: 29 levels were 24% of the gap off on average, and mostly too high. The tests of the method as it's run here weren't blind: the calculation, and our rules for which values count, were refined after results on those cases had been seen, though nothing was fitted to them. Formation energies were checked only for 8 interstitial 3d metals in Si, and were 0.43 eV (16%) from measured ones on average, and mostly too low.", "formation_energies": "They are VASP's, all lowered by 0.06 eV, which is our DFT code's difference from it on single points at a charge of 0, each with its own elements. That is because VASP's PAW files here are lighter."}, "values": {"host_band_gap_in_HSE06_eV": 0.92, "stable_charges": [0, -1], "transition_levels": [{"charges": "0/-1", "above_valence_band_eV": 0.88, "below_conduction_band_eV": 0.04}], "formation_energy_with_fermi_level_at_valence_band_top_eV": {"0": 4.43, "-1": 5.31, "-2": 6.6}, "formation_energy_with_fermi_level_in_mid_gap_eV": 4.43, "growth_for_these_energies": {"favours_the_defect": "most", "chemical_potentials_from_elements_at_0_K_eV": {"W": -0.93, "Ge": 0.0}, "in_equilibrium_with": ["the phases into which the crystal would decompose, in its place", "elemental Ge", "elemental Si", "solid WSi₂ from the Materials Project"]}, "unpaired_electrons": {"0": 2, "-1": 1}}, "bader_charges": {"method": "Bader's partition of r²SCAN's density in our DFT code, on VASP's structures and spins, in units of e. They are usually much smaller than formal charges.", "doubt": "For this defect, or for many in silicon, our DFT code warned of the partition, or left some electrons in basins without a nucleus. So all these charges may be far off.", "by_the_cell's_charge": {"0": {"guest": 0.2, "atom_that_it_replaces": -0.37, "nearest_neighbours": [{"element": "Si", "count": 4, "mean_charge": 0.06, "in_the_perfect_crystal": 0.16}]}, "−1": {"guest": 0.13, "atom_that_it_replaces": -0.37, "nearest_neighbours": [{"element": "Si", "count": 4, "mean_charge": 0.11, "in_the_perfect_crystal": 0.16}]}}}, "second_code": {"method": "Our DFT code repeated the stable states in r²SCAN as single points on VASP's structures and spins, with its own PAW files and its own energies of the elements. It then searched each for a lower electronic state, with the spin free and the atoms held. The structures, the band edges, any change in a larger supercell and any hydrogen-like estimate are taken from the first calculation, so those aren't checked.", "levels_above_valence_band": {"(0/−1)": {"VASP_eV": 0.88, "dft_eV": 0.88, "difference_as_percent_of_the_gap": 0.3}}, "formation_energy_from_the_elements_in_mid_gap": {"VASP_eV": 3.56, "dft_eV": 3.5, "difference_as_percent": -1.8}, "search_by_charge": {"0": "It found no state more than 0.05 eV lower.", "−1": "It found no state more than 0.05 eV lower."}}}, "HSE06": {"method": {"name": "HSE06 supercell at one k-point, with the atoms relaxed from where r²SCAN left them after a search in PBEsol, and corrected for its size, with r²SCAN's changes of energy in a larger supercell of 96 atoms at four k-points", "program": "Our DFT code, after the semilocal runs in VASP 6.6.1, with our own scripts for the search, the relaxations and the size correction", "known_error": "As it's run here, against 33 measured levels of 4d and 5d metals on a site (21 in Si or Ge), this method was 0.12 eV off on average, or 10% of the gap (32% at worst), and mostly too high, where guessing mid-gap is 26% off. Any that it didn't find in the gap (6) count as at its edge. That passed our mark. For impurities of all sorts it missed our pass mark in Ge, since it lacked over a fifth of the levels and it often mistook the change from one guest to another: 30 levels were 24% of the gap off on average, and mostly too high. The tests of the method as it's run here weren't blind: the calculation, and our rules for which values count, were refined after results on those cases had been seen, though nothing was fitted to them."}, "values": {"host_band_gap_eV": 0.91, "stable_charges": [0, -1], "transition_levels": [{"charges": "0/-1", "above_valence_band_eV": 0.9, "below_conduction_band_eV": 0.01}]}}, "DD-RSH-CAM": {"method": {"name": "DD-RSH-CAM supercell at one k-point, with the atoms relaxed from where r²SCAN left them after a search in PBEsol, and corrected for its size, with r²SCAN's changes of energy in a larger supercell of 96 atoms at four k-points", "program": "Our DFT code, after the semilocal runs in VASP 6.6.1, with our own scripts for the search, the relaxations and the size correction", "known_error": "As it's run here, against 31 measured levels of 4d and 5d metals on a site (21 in Si or Ge), this method was 0.17 eV off on average, or 13% of the gap (32% at worst), and mostly too high, where guessing mid-gap is 25% off. Any that it didn't find in the gap (6) count as at its edge. That passed our mark. It gave no value for 2 more. For impurities of all sorts it missed our pass mark in Ge, since it lacked over a fifth of the levels and it often mistook the change from one guest to another: 30 levels were 23% of the gap off on average, and mostly too high. The tests of the method as it's run here weren't blind: the calculation, and our rules for which values count, were refined after results on those cases had been seen, though nothing was fitted to them."}, "values": {"host_band_gap_eV": 0.86, "stable_charges": [0], "transition_levels": []}}}, "agreement": "The functionals r²SCAN, HSE06 and DD-RSH-CAM disagree on whether this defect can turn negative (an acceptor level): in r²SCAN and HSE06 it is stable at a charge of 0 and −1; in DD-RSH-CAM at 0. A level counts here however deep it is, and needn't dope the crystal. The one level that can be compared is (0/−1): r²SCAN and HSE06 put it 96% and 99% of the way up their gaps, and differ by 3% of the gap. These results aren't independent: the hybrids start from r²SCAN's structures and spins, or from each other's, and try no other charge, and r²SCAN takes HSE06's band edges.", "formation_energy_from_the_elements_in_mid_gap": {"about": "The guest comes from its element at 0 K, and any atom that it replaces returns to its own, so no compound limits their chemical potentials. The Fermi level is in the middle of HSE06's gap, and each method has its own lowest charge there. The elements have r²SCAN's structures and magnetic orders in each method, but for weak moments and moves worth under 0.05 eV, and any change that r²SCAN found in a larger supercell is added in each. Unless it's noted otherwise, the r²SCAN and rev-vdW-DF2 values are VASP's, shifted by our DFT code's difference from it on single points in r²SCAN. The HSE06 value comes from the same code and supercells as its levels, with no dispersion forces. The rev-vdW-DF2 value comes from single points in VASP on r²SCAN's structures and spins, at each charge within 0.5 eV of the lowest in r²SCAN. HSE06's and rev-vdW-DF2's formation energies haven't been checked against measurements. HSE06's value rests on elemental W, and a hybrid is poorly suited to a metal with partly filled d bands.", "r²SCAN": {"program": "VASP, shifted towards our DFT code", "charge": 0, "energy_eV": 3.5}, "HSE06": {"program": "our DFT code", "charge": 0, "energy_eV": 3.73, "by_charge_with_fermi_level_at_valence_band_top_eV": {"0": 3.73, "−1": 4.64}}, "rev-vdW-DF2": {"program": "VASP, shifted towards our DFT code", "charge": 0, "energy_eV": 3.64}, "agreement": {"on_the_sign": "they agree", "spread_eV": 0.23, "spread_as_percent_of_the_mean_size": 6}}, "explaining_quantities": {"about": "These are for the first supercell, and the charges that came out stable, except those whose energy is only an estimate. Each functional relaxes from the last one's structure, and stops once it's predicted to gain under 8 meV more (16 in r²SCAN, after its first step), so distances may be a few hundredths of an Å off its own minimum, or still the last one's. One k-point can split bonds that should be equal, by as much as 6% for a soft centre in a narrow gap, and so a splitting of that size doesn't show a real distortion. A guest's move off its site may be false too. Orbitals are Kohn–Sham ones at the supercell's one k-point, which misses the band edges, and count from that functional's own valence-band top with no correction for the cell's charge, so they aren't transition levels. The nearest atoms needn't all be bonded.", "host_band_edges_on_r²SCAN's_structure_with_the_mean_potentials_aligned": {"r²SCAN": {"valence_band_top_eV": 0.0, "conduction_band_bottom_eV": 0.57}, "HSE06": {"valence_band_top_eV": -0.23, "conduction_band_bottom_eV": 0.69}}, "host_static_permittivity_in_r²SCAN_principal_values": [12.4, 12.4, 12.4], "r²SCAN": {"moments_and_shares": "within VASP's atomic spheres", "nearest_atoms_of_the_replaced_atom_Å": {"Si": [2.39, 2.39, 2.4, 2.4]}, "by_charge": {"0": {"nearest_atoms_Å": {"Si": [2.45, 2.45, 2.45, 2.45]}, "guest_off_its_site_Å": 0.03, "largest_move_of_a_host_atom_Å": 0.08, "the_cell's_moment_μB": 2, "moment_on_the_guest_μB": 1.51, "highest_filled_orbital": {"eV": -0.38, "percent_on_the_guest": 9}, "lowest_empty_orbital": {"eV": 0.67, "percent_on_the_guest": 67}}, "-1": {"nearest_atoms_Å": {"Si": [2.4, 2.41, 2.42, 2.42]}, "guest_off_its_site_Å": 0.03, "largest_move_of_a_host_atom_Å": 0.05, "the_cell's_moment_μB": 1, "moment_on_the_guest_μB": 0.83, "highest_filled_orbital": {"eV": 0.41, "percent_on_the_guest": 70}, "lowest_empty_orbital": {"eV": 0.82, "percent_on_the_guest": 73}}}}, "HSE06": {"moments_and_shares": "Hirshfeld's and Voronoi's, in our DFT code", "nearest_atoms_of_the_replaced_atom_Å": {"Si": [2.39, 2.39, 2.4, 2.4]}, "by_charge": {"0": {"no_atom_moved_in_this_functional": true, "nearest_atoms_Å": {"Si": [2.45, 2.45, 2.45, 2.45]}, "guest_off_its_site_Å": 0.03, "largest_move_of_a_host_atom_Å": 0.08, "the_cell's_moment_μB": 2, "moment_on_the_guest_μB": 1.56, "highest_filled_orbital": {"eV": -0.41, "percent_on_the_guest": 4}, "lowest_empty_orbital": {"eV": 1.14, "percent_on_the_guest": 29}}, "-1": {"nearest_atoms_Å": {"Si": [2.4, 2.4, 2.41, 2.41]}, "guest_off_its_site_Å": 0.04, "largest_move_of_a_host_atom_Å": 0.06, "the_cell's_moment_μB": 1, "moment_on_the_guest_μB": 0.81, "highest_filled_orbital": {"eV": 0.35, "percent_on_the_guest": 42}, "lowest_empty_orbital": {"eV": 1.31, "percent_on_the_guest": 34}}}}, "DD-RSH-CAM": {"moments_and_shares": "Hirshfeld's and Voronoi's, in our DFT code", "nearest_atoms_of_the_replaced_atom_Å": {"Si": [2.39, 2.39, 2.4, 2.4]}, "by_charge": {"0": {"nearest_atoms_Å": {"Si": [2.43, 2.43, 2.44, 2.44]}, "guest_off_its_site_Å": 0.04, "largest_move_of_a_host_atom_Å": 0.07, "the_cell's_moment_μB": 2, "moment_on_the_guest_μB": 1.57, "highest_filled_orbital": {"eV": -0.4, "percent_on_the_guest": 4}, "lowest_empty_orbital": {"eV": 1.07, "percent_on_the_guest": 27}}}}}, "structure": {"host": {"relaxed_in": "r²SCAN", "relaxed_by": "our DFT code", "cell": {"a": 3.886, "c": 5.493}, "sites": [["Ge", "1a", 0, 0, 0], ["Si", "1c", 0.5, 0.5, 0.5], ["Si", "2g", 0, 0.5, 0.2549]], "starting_structure": "an ordered model of a disordered alloy, made by putting other elements into a structure from the Materials Project or the Crystallography Open Database and relaxing it with the learned potential PET-OMat"}, "defect_in_r²SCAN": {"supercell_vectors_Å": [[-3.886, -7.771, -5.493], [3.886, -7.771, 5.493], [-7.771, 3.886, 5.493]], "the_16_nearest_atoms_from_the_guest_by_charge_Å": {"0": [["Si", 0.0, 1.99, 1.42], ["Si", 0.0, -1.99, 1.42], ["Si", 1.96, -0.01, -1.47], ["Si", -1.96, -0.01, -1.47], ["Ge", 0.01, 3.87, -0.05], ["Ge", 3.88, -0.01, -0.01], ["Ge", 0.0, -3.88, -0.05], ["Ge", -3.89, -0.01, -0.03], ["Si", 1.96, 1.95, 2.73], ["Si", 1.95, -1.96, 2.73], ["Si", -1.96, 1.95, 2.74], ["Si", -1.96, -1.97, 2.74], ["Si", -1.95, 1.95, -2.8], ["Si", 1.95, 1.95, -2.81], ["Si", 1.95, -1.97, -2.8], ["Si", -1.95, -1.97, -2.8]], "-1": [["Si", 0.01, 1.91, 1.46], ["Si", 0.01, -1.92, 1.45], ["Si", 1.96, 0.0, -1.41], ["Si", -1.95, -0.02, -1.43], ["Ge", 0.01, 3.85, 0.03], ["Ge", 0.01, -3.87, 0.02], ["Ge", -3.88, -0.01, 0.01], ["Si", -1.95, 1.95, -2.74], ["Si", 1.96, 1.95, -2.74], ["Ge", 3.9, 0.0, 0.03], ["Si", 1.97, -1.96, -2.74], ["Si", -1.95, -1.98, -2.74], ["Si", -1.94, 1.95, 2.78], ["Si", -1.94, -1.95, 2.79], ["Si", 1.96, -1.96, 2.78], ["Si", 1.97, 1.95, 2.78]]}}}, "notes": {"on all the methods": ["Charges from +2 to −2 were calculated, in a supercell of 48 atoms whose images lie 10.3 Å apart. There, at one mean-value k-point, away from Γ, VASP relaxed 43 defect structures with PBEsol, and then, with r²SCAN, the best at each charge that the defect held. A relaxation stops, often at its first step in the second functional, once it is predicted to gain under 4 meV more in the first or 8 meV in the second (16 after its first step), and that gain is counted. One that runs out of steps may have up to 50 meV left. The size correction (after Kumagai and Oba) uses a static permittivity of 12.4. Of the structures in PBEsol, 20 began from random distortions, at charges of 0, −1 and −2. Where PBEsol left other forms near the best there, the lowest few were relaxed in r²SCAN too. Next, one in PBEsol began from the best structure of a nearby charge. Of the forms from PBEsol, the best with the guest on its site was also relaxed in r²SCAN, however high it lay, at +2. That stage found no clearly lower state that is counted.", "Only the nearest neighbours are listed, so longer bonds may be left out.", "Every value leaves out spin–orbit coupling, which in r²SCAN narrows the host's gap by 0.04 eV (7%). It is strong in the 5d shell of W, so any level or spin that involves that shell is less sure.", "The host was relaxed with its symmetry kept. On a coarser k-mesh that both codes took, VASP's gap with the supercell's PAW files differs from our DFT code's in HSE06 by +0.010 eV (+1.1%), and in DD-RSH-CAM by +0.031 eV (+3.5%).", "DD-RSH-CAM's share of exact exchange comes from the electronic permittivity in r²SCAN, and wasn't made self-consistent. Fitted to the screening in the random-phase approximation on r²SCAN's bands, its inverse range is 1.23 Å⁻¹.", "The search can still miss a lower structure. In 91 settled defects of a random sample, twelve further random starting structures at each charge that they held lowered the least energy at some Fermi level by over 0.1 eV in 11, in r²SCAN's first supercell. The median of those falls was 0.4 eV (17% of the gap), and the largest 1.9 eV. Counting unstable charges too, 27 of 424 states fell by over 0.1 eV. This record's values include no such further random structures.", "To scale any error here, 0.1 eV is 11% of this crystal's gap in HSE06. The tests and other runs of ours that the methods' notes cite mostly used earlier builds of the programs."], "on r²SCAN": ["Aligned by the mean electrostatic potential, HSE06's valence-band top lies 0.23 eV below r²SCAN's, and its conduction-band bottom 0.12 eV above r²SCAN's, whose gap is 0.57 eV with the supercell's settings. Unless it is said below, a deep level stays put while those edges move, so its depth changes by that edge's shift.", "With r²SCAN, VASP also relaxed the states that are stable or nearly so in a larger supercell, of 96 atoms whose images lie 13.5 Å apart, and corrected them likewise. That changed their energies by +0.18 eV at 0 and +0.18 eV at −1. In that cell they and the perfect crystal were last relaxed with four k-points in place of one, which by itself changed their energies by up to 0.09 eV. The results include those changes, while the structures are the first cell's. Any other charge takes the change of the nearest one that was repeated. Counting from the valence-band top, the first cell alone gave (0/−1) at 0.89 eV. A still larger cell might move the formation energy by up to as much again, either way.", "At a charge of 0, with two unpaired electrons and 84% of the atoms' spin on one W, it has 4 Si at 2.45 Å, where Ge had 4 Si at 2.39 Å. At a charge of −1, with one unpaired electron and 83% of the atoms' spin on one W, it has 4 Si at 2.41 Å, where Ge had 4 Si at 2.39 Å.", "These energies put the crystal 8 meV per atom above its competing phases of other formulas, which is within the functional's error, so it is taken as level with them, which narrows the chemical potentials' range or fixes them.", "Where W has a partly filled d or f shell, its levels are less sure, since r²SCAN misplaces such a shell.", "With the Fermi level at the valence-band top, the formation energy is 5.46 eV at a charge of +2. By these runs that charge is never stable, and in a larger cell the defect may not keep it.", "At a charge of −2, where it isn't stable, the last carriers may be the band's own, which only so small a cell holds near the defect. The level (0/−1) lies inside r²SCAN's own conduction band, and would leave the gap if it moved with that edge to HSE06's. The level (0/−1) lies so near the conduction-band bottom that the charge −1 may not be stable.", "The chemical potentials rest on energies at 0 K in r²SCAN, by our DFT code, of the elements, the host and any competing phases, each relaxed within its symmetry and searched for lower magnetic states in small cells. Those phases were picked from lists of known and predicted crystals by earlier calculations and learned potentials' estimates, so one may have been missed. Unmeasured cells that seem to be only the host with a little of the guest weren't counted."], "on HSE06": ["Our DFT code then relaxed the perfect cell and four of the defect's structures in HSE06, on the same lattice. The perfect cell's atoms hardly moved. The valence-band top and the gap of 0.91 eV are HSE06's by our DFT code for the crystal's own cell, whose atoms were relaxed likewise, but on a k-mesh and with its symmetry kept. That narrowed the gap by 0.01 eV.", "At each structure's end our DFT code searched for a lower electronic state, with the net spin free. The atoms were held in that search, so it can miss a state that is lower only once they have moved. For the states that count it found none more than 0.03 eV lower.", "With r²SCAN, VASP also relaxed the states that are stable or nearly so in a larger supercell, of 96 atoms whose images lie 13.5 Å apart, and corrected them likewise. That changed their energies by +0.18 eV at 0 and +0.18 eV at −1. In that cell they and the perfect crystal were last relaxed with four k-points in place of one, which by itself changed their energies by up to 0.09 eV. HSE06 wasn't run in that cell, and its energies at those charges are given the same changes. Any other charge takes the change of the nearest one that was repeated.", "As the Fermi level rises through the gap, the defect's charge goes from 0 to −1. (0/−1) lies 0.90 eV above the valence-band top and 0.01 eV below the conduction-band bottom. No positive state was found to be stable in the gap.", "Counting from the valence-band top, the study from r²SCAN's energies, in HSE06's gap of 0.92 eV on r²SCAN's structure, has (0/−1) at 0.88 eV.", "At a charge of 0, with two unpaired electrons and 78% of the atoms' spin on one W, it has 4 Si at 2.45 Å, where Ge had 4 Si at 2.39 Å. At a charge of −1, with one unpaired electron and 77% of the atoms' spin on one W, it has 4 Si at 2.40 Å, where Ge had 4 Si at 2.39 Å.", "The defect's own relaxation in HSE06 gained 0.01 eV at +2, 0.00 eV at 0, 0.00 eV at −1 and 0.00 eV at −2.", "Where W has a partly filled d or f shell, its levels are less sure, since its starting structures and spins come from semilocal functionals, and a hybrid too can misplace such a shell.", "The level (0/−1) lies so near the conduction-band bottom that the charge −1 may not be stable."], "on DD-RSH-CAM": ["Our DFT code then relaxed the perfect cell and four of the defect's structures in DD-RSH-CAM, on the same lattice. The perfect cell's atoms hardly moved. The valence-band top and the gap of 0.86 eV are DD-RSH-CAM's by our DFT code for the crystal's own cell, whose atoms were relaxed likewise, but on a k-mesh and with its symmetry kept. That narrowed the gap by 0.03 eV. DD-RSH-CAM's share of exact exchange falls from 100% at short range to 8% at long range, which is the inverse of the crystal's electronic permittivity, and is half way between at 0.4 Å.", "At each structure's end our DFT code searched for a lower electronic state, with the net spin free. The atoms were held in that search, so it can miss a state that is lower only once they have moved. For the states that count it found none more than 0.03 eV lower.", "With r²SCAN, VASP also relaxed the states that are stable or nearly so in a larger supercell, of 96 atoms whose images lie 13.5 Å apart, and corrected them likewise. That changed their energies by +0.18 eV at 0 and +0.18 eV at −1. In that cell they and the perfect crystal were last relaxed with four k-points in place of one, which by itself changed their energies by up to 0.09 eV. DD-RSH-CAM wasn't run in that cell, and its energies at those charges are given the same changes. Any other charge takes the change of the nearest one that was repeated.", "The defect is neutral at every Fermi level, with no level found in the gap. No positive state was found to be stable in the gap. No negative state was found to be stable in the gap (though the crossing (0/−1) lies only 0.01 eV inside the conduction band).", "Counting from the valence-band top, the study from r²SCAN's energies, in HSE06's gap of 0.9 eV, has (0/−1) at 0.88 eV. That puts (0/−1) 0.04 eV below HSE06's conduction-band bottom.", "At a charge of 0, with two unpaired electrons and 79% of the atoms' spin on one W, it has 4 Si at 2.44 Å, where Ge had 4 Si at 2.39 Å.", "The defect's own relaxation in DD-RSH-CAM gained 0.01 eV at +2, 0.01 eV at 0, 0.01 eV at −1 and 0.01 eV at −2.", "Where W has a partly filled d or f shell, its levels are less sure, since its starting structures and spins come from semilocal functionals, and a hybrid too can misplace such a shell."]}, "run_times": ["HSE06 single point, with a search for lower states, in our DFT code (48 atoms): 103 s on 8 vCPUs (Intel Xeon).", "HSE06 relaxation, with a search for lower states, in our DFT code, 5 runs (48 atoms): 117 to 392 s each on 8 vCPUs (Intel Xeon).", "HSE06 band edges of the host in our DFT code, 2 runs (4 atoms): 7 to 33 s each on 16 vCPUs (Intel Xeon).", "HSE06 relaxation of the host's own cell in our DFT code (4 atoms): 11 s on 8 vCPUs (Intel Xeon).", "DD-RSH-CAM single point, with a search for lower states, in our DFT code (48 atoms): 131 s on 8 vCPUs (Intel Xeon).", "DD-RSH-CAM relaxation, with a search for lower states, in our DFT code, 5 runs (48 atoms): 64 to 879 s each on 8 vCPUs (AMD EPYC, Intel Xeon).", "DD-RSH-CAM band edges of the host in our DFT code, 2 runs (4 atoms): 8 to 38 s each on 16 vCPUs (Intel Xeon).", "DD-RSH-CAM relaxation of the host's own cell in our DFT code (4 atoms): 11 s on 8 vCPUs (AMD EPYC).", "HSE06 single point of a reference in our DFT code, 2 runs (1 to 2 atoms): 14 to 20 s each on 8 vCPUs (AMD EPYC).", "r²SCAN single point, with a search for lower states, in our DFT code, 3 runs (48 atoms): 25 to 39 s each on 8 vCPUs (AMD EPYC, Intel Xeon).", "r²SCAN single point of a reference in our DFT code, 2 runs (1 to 2 atoms): 4 to 7 s each on 8 vCPUs (AMD EPYC)."]}